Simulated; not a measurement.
{"step": "H2* → 2 H*", "face": "PtSi(011)", "about": "Part of a network of reactions for the thermal atomic layer deposition of PtSi on itself. The slab was cut from the crystal at rev-vdW-DF2's lattice (a = 5.657, b = 3.626, c = 5.967 Å), and is 8.2 Å thick, with its lowest 50% of atoms held and Si outermost. In rev-vdW-DF2 it had the lowest surface energy of 37 endings of 9 low-index faces that aren't polar, each in its smallest cell, at chemical potentials midway between those of the film's equilibria with its two neighbouring solids. In rev-vdW-DF2's tests of this slab with Cl, CO and an adatom, a finer k-mesh than the energies' moved an energy of adsorption by up to 0.02 eV (1.4%), and more held layers by 0.11 eV (9.7%), where the percentages are of those energies' mean size.", "method": "Plane-wave PAW DFT in our DFT code. rev-vdW-DF2 made the structures and vibrations, from starts that learned potentials proposed, and r²SCAN+rVV10, optB88-vdW and RPBE are single points on those structures. optB88-vdW is close kin to rev-vdW-DF2, so their agreement shows little, and RPBE has no dispersion, so it binds large fragments too weakly. A star marks what is adsorbed. Each fragment is alone in its cell on a clean face, where a film that grows is crowded and rough. Energies are electronic, with no zero-point energy unless they say so. The slab is Pt48Si48, with its lowest 48 atoms held, in a cell of 1.58 nm² by 25 Å, with a dipole correction. Its k-mesh is 2×2 shifted for structures and 2×2 shifted for energies, which are extrapolated from a Gaussian smearing of 0.2 eV. Each energy had a search for lower electronic states. rev-vdW-DF2's also tested for a magnet, and the other methods have spin only where it found one. Wavenumbers are with the slab held still, so by the reduced mass the stretch of a bond to one of its atoms is too low, by up to about half where that atom is much the lighter. Reactants and products are each at their lowest found, and apart, from runs that aren't among those timed here. For a metal complex that any cycle doses, a whole silane, H2, O2, O3 and N2O, that is only among the forms in which it lands from the gas. Free molecules and solids were relaxed in rev-vdW-DF2 too, in cells and meshes of their own, and each method has one cutoff for them and the slab. Atoms count as bonded within 1.22 times the sum of their covalent radii plus 0.1 Å, and hollows of different stacking aren't told apart.", "search": "The learned potential PET-MAD began 18 scans and 40 guesses with the bonds half made, and refined the lowest, which it also tried at 24 other places. Another learned potential climbed from 32 copies of the lowest tops. DFT tried 4 of the lowest paths, and a lower one may exist. Moves between sites and conformers are taken to be faster than the step. One calculator jumped between all these structures, which is the likely cause of any warning on its trajectory's energy.", "known_errors": ["Against 15 barriers of small molecules on Ru, Rh, Ir and NiAl, derived from measurements (three are those of functionals that match molecular beams, one of them RPBE), the mean absolute error was 0.41 eV (46% of the mean size) in rev-vdW-DF2, 0.50 (55%) in r²SCAN+rVV10, 0.35 (39%) in optB88-vdW and 0.16 (18%) in RPBE. On average rev-vdW-DF2 put the 7 from the gas 0.56 eV (77%) too low, the 5 splittings on the surface 0.29 eV (31%) too low and the 3 recombinations 0.28 eV (22%) too high. In rev-vdW-DF2, 29 differences between them of over 0.2 eV (0.87 on average) were 58% off, and 86% had the right sign. So rev-vdW-DF2 missed our pass mark (0.2 eV and 25%, with differences under 50% off and 85% right in sign). RPBE met it. Trends between faces are barely tested. No measured case had a halogen, a precursor or a large ligand, or was on Mo or a silicide.", "A random 162 steps were searched again on PET-MAD alone, about three times as hard and from another seed. In rev-vdW-DF2 its top was over 0.1 eV lower (about 14% of a typical barrier) in 24, and that much higher in 11. Only 10 of the lower ones were converged saddles that lead to the products, and those were at most 0.5 eV lower.", "As a test of the program alone, VASP made r²SCAN+rVV10 single points on the same structures for 1099 steps of smaller fragments without spin. Its barriers differed from our DFT code's by a mean 0.004 eV (0.6% of their mean size), and by at most 0.03."], "outcome": "The top is a saddle that was converged on DFT's forces, with a negative curvature along its mode. DFT relaxations from its two sides gave the structures before and after it. Those could stop at 0.05 eV/Å, so either may be a shelf and no true minimum.", "top_above_the_reactants_eV": {"rev-vdW-DF2": 0.43, "r²SCAN+rVV10": 0.31, "optB88-vdW": 0.5, "RPBE": 0.5, "range": "0.19 eV, 44% of their mean size (0.19 eV without RPBE)"}, "top_above_the_free_molecule_eV": {"rev-vdW-DF2": 0.37, "r²SCAN+rVV10": 0.26, "optB88-vdW": 0.43, "RPBE": 0.51, "range": "0.25 eV, 64% of their mean size (0.17 eV without RPBE)", "signs": "agree"}, "reaction_energy_eV": {"rev-vdW-DF2": -1.23, "r²SCAN+rVV10": -1.59, "optB88-vdW": -1.2, "RPBE": -1.2, "range": "0.39 eV, 30% of their mean size (0.39 eV without RPBE)", "signs": "agree"}, "rates": {"about": "By transition-state theory, at kT/h over the highest in free energy of the top and the two sides, with no tunnelling, diffusion or count of equivalent paths. Where two fragments meet, a constant is per site, and is to be multiplied by both coverages. The adsorbate's atoms vibrate harmonically on a rigid slab, with imaginary modes and those under 50 cm⁻¹ raised to that, which understates the entropy of what is loosely bound.", "°C": [200, 300, 400], "forward": {"rev-vdW-DF2_zero_point_change_to_the_top_eV": -0.02, "rev-vdW-DF2_prefactor_over_the_top_at_300_°C_per_s": "2.1e+10", "log10_rate_constant_per_s": {"rev-vdW-DF2": [6.1, 6.7, 7.1], "r²SCAN+rVV10": [7.4, 7.8, 8.0], "optB88-vdW": [5.3, 6.1, 6.6], "RPBE": [5.4, 6.1, 6.6], "range": [2.1, 1.7, 1.4], "range_without_RPBE": [2.1, 1.7, 1.4]}}, "backward": {"rev-vdW-DF2_zero_point_change_to_the_top_eV": -0.12, "rev-vdW-DF2_prefactor_over_the_top_at_300_°C_per_s": "8.5e+12", "log10_rate_constant_per_s": {"rev-vdW-DF2": [-3.5, -0.6, 1.4], "r²SCAN+rVV10": [-6.1, -2.7, -0.4], "optB88-vdW": [-4.0, -1.0, 1.1], "RPBE": [-3.9, -0.9, 1.2], "range": [2.6, 2.1, 1.8], "range_without_RPBE": [2.6, 2.1, 1.8]}}, "from_the_gas": {"about": "Of an ideal gas that is trapped at every collision, and then either leaves or takes this step, on 15 sites a nm².", "collisions_per_site_and_s_at_10_Pa": [57000.0, 52000.0, 48000.0], "log10_chance_per_collision": {"rev-vdW-DF2": [-5.6, -5.0, -4.5], "r²SCAN+rVV10": [-4.5, -4.0, -3.7], "optB88-vdW": [-6.3, -5.5, -4.9], "RPBE": [-7.1, -6.2, -5.5], "range": [2.6, 2.2, 1.8], "range_without_RPBE": [1.8, 1.5, 1.2]}}}, "in_rev-vdW-DF2": {"apart": {"H2*": "no bond to the slab", "H*": "H to 1 Si"}, "along_the_path": {"before": {"eV_against_the_top_on_the_structures_mesh": -0.42, "parting_H1–H2_Å": 0.75, "bonded": "no bond to the slab"}, "top": {"eV_against_the_top_on_the_structures_mesh": 0.0, "parting_H1–H2_Å": 0.98, "bonded": "H to 1 Si (×2)"}, "after": {"eV_against_the_top_on_the_structures_mesh": -1.66, "parting_H1–H2_Å": 3.82, "bonded": "H to 1 Si (×2)"}}, "at_the_top": {"bonds_to_the_slab_Å": {"H1–Si(s)": [1.83], "H2–Si(s)": [1.85]}, "own_bonds_Å": {"H1–H2": 0.98}, "bader_charge_e": -0.27, "bader_charges_e": {"H1": -0.14, "H2": -0.13}, "work_function_eV": {"clean": 5.07, "with_it": 5.02}, "largest_move_of_a_slab_atom_Å": 0.19, "wavenumbers_cm-1": "876i 455 644 908 1201 1292", "structure_Å": "H1 0.00 0.00 1.47; H2 0.24 0.95 1.47; Si(s) -0.52 -1.01 0.03; Si(s) 0.58 2.06 0.03"}}, "run_times": ["a search for a fragment's poses with the learned potential PET-MAD (98 atoms): 103 s on 16 vCPUs (AMD EPYC).", "a search for a step's saddles with the learned potential PET-MAD (98 atoms): 1,662 s on 16 vCPUs (AMD EPYC).", "rev-vdW-DF2 search for a saddle and its ends in our DFT code, with the learned potential PET-MAD choosing the steps, 2 runs (98 atoms): 1,473 to 1,897 s each on 16 vCPUs (Intel Xeon).", "rev-vdW-DF2 relaxation of a slab in our DFT code (96 atoms): 43 s on 16 vCPUs (AMD EPYC).", "rev-vdW-DF2 single point on a slab in our DFT code, with a search for lower electronic states, 3 runs (96 to 98 atoms): 25 to 298 s each on 16 vCPUs (AMD EPYC).", "r²SCAN+rVV10 single point on a slab in our DFT code, with a search for lower electronic states, 2 runs (96 to 98 atoms): 137 to 168 s each on 16 vCPUs (AMD EPYC).", "optB88-vdW single point on a slab in our DFT code, with a search for lower electronic states, 2 runs (96 to 98 atoms): 37 to 42 s each on 16 vCPUs (AMD EPYC).", "RPBE single point on a slab in our DFT code, with a search for lower electronic states, 2 runs (96 to 98 atoms): 25 to 27 s each on 16 vCPUs (AMD EPYC).", "searches for saddles and their ends with a learned potential, and not DFT (98 atoms): 5 s on one shared H100.", "rev-vdW-DF2 force constants of an adsorbate by finite differences in our DFT code (98 atoms): 204 s on 16 vCPUs (AMD EPYC)."]}